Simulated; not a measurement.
{"formula": "ScMnB4", "space_group": "Pbam", "property": "electric field gradients and quadrupole couplings", "method": {"name": "r²SCAN", "program": "dft", "known_error": "In our tests on 74 crystals, none a known magnet or with a U, 83 quadrupole couplings lay typically 10% from the measured ones, but small ones can be far off, and in four salts with nearly degenerate d orbitals Fe's Mössbauer splittings were mostly 1.6 to 3 times too large."}, "notes": ["The gradients are for atoms at rest. Vzz is the tensor's principal value of largest size. A coupling is the size of eQVzz/h, for the isotope's tabulated quadrupole moment Q (Stone, IAEA, INDC(NDS)-0833, 2021). A site's number counts its element's sites in the structure's order.", "The gradients are those of the magnetic state, whose order, uneven filling of the orbitals or slight distortion can give a site a gradient or an asymmetry that the structure's symmetry forbids. Where it makes a site's atoms differ, the largest is given. An NQR line leaves out the hyperfine field of that order, which would split it.", "The remaining notes are on the crystal's structure and ground state.", "r²SCAN can give a metal moments that are too large, or that the real one lacks, and can choose the wrong order."], "caution": "Some of these results are doubtful; see the notes after them.", "values": {"sites": {"Sc": {"Vzz_1e21_V_per_m2": -1.16, "asymmetry": 0.04, "isotope": "45Sc", "quadrupole_coupling_size_MHz": 6.16, "highest_NQR_line_MHz": 1.32}, "Mn": {"Vzz_1e21_V_per_m2": 5.27, "asymmetry": 0.53, "isotope": "55Mn", "quadrupole_coupling_size_MHz": 42.1, "highest_NQR_line_MHz": 12.0}, "B1": {"Vzz_1e21_V_per_m2": -0.76, "asymmetry": 0.52, "Vzz_axis": "at 42° to its shortest bond (to B)", "isotope": "11B", "quadrupole_coupling_size_MHz": 0.743, "highest_NQR_line_MHz": 0.388}, "B2": {"Vzz_1e21_V_per_m2": 0.55, "asymmetry": 0.5, "Vzz_axis": "along c", "isotope": "11B", "quadrupole_coupling_size_MHz": 0.544, "highest_NQR_line_MHz": 0.283}, "B3": {"Vzz_1e21_V_per_m2": -0.75, "asymmetry": 0.72, "Vzz_axis": "at 14° to its shortest bond (to B)", "isotope": "11B", "quadrupole_coupling_size_MHz": 0.74, "highest_NQR_line_MHz": 0.401}, "B4": {"Vzz_1e21_V_per_m2": -0.71, "asymmetry": 0.15, "Vzz_axis": "towards a neighbouring B", "isotope": "11B", "quadrupole_coupling_size_MHz": 0.692, "highest_NQR_line_MHz": 0.348}}}, "structure": {"cell": {"a": 5.809, "b": 11.235, "c": 3.231}, "sites": [["Sc", "4g", 0.129, 0.1491, 0], ["Mn", "4g", 0.1328, 0.4123, 0], ["B", "4h", 0.0229, 0.694, 0.5], ["B", "4h", 0.1154, 0.5482, 0.5], ["B", "4h", 0.1336, 0.9684, 0.5], ["B", "4h", 0.2103, 0.8137, 0.5]], "relaxed_in": "r²SCAN", "starting_structure": "a calculated one from the Open Quantum Materials Database"}, "ground_state": {"method": "r²SCAN", "program": "dft", "energy_above_hull_meV_per_atom": 0, "magnetic_order": "antiferromagnetic"}, "notes_on_the_results": {"notes": ["By Löwdin's projections, B1's p orbital along the axis of Vzz holds 0.92 electrons, and the two across it 0.88 each on average; B3's p orbital along the axis of Vzz holds 0.91 electrons, and the two across it 0.88 each on average; B4's p orbital along the axis of Vzz holds 0.90 electrons, and the two across it 0.88 each on average. These counts move charge from anions to cations, so they compare only between sites with like neighbours, and to about 0.03 electron. In our tests an imbalance of under 0.2 electron followed the gradient poorly.", "At Sc and Mn, a coarser mesh of k-points may change the gradient by up to a quarter, or by 0.04 × 10²¹ V/m² where it is small."]}, "run_times": {"this_property": ["r²SCAN single point with electric field gradients, 2 runs (24 atoms, spin-polarised): 55 s (396 k-points) and 2.0 min (896 k-points) on 16 vCPUs (AMD EPYC).", "r²SCAN single point (24 atoms, 396 k-points, spin-polarised): 65 s on 16 vCPUs (AMD EPYC).", "Together these used 64 vCPU-minutes."]}}